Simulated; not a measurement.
{"formula": "ZrSnO4", "space_group": "C2/c", "property": "Seebeck coefficient against doping and temperature", "of": {"carriers": "electrons"}, "method": {"name": "Boltzmann equation at a constant relaxation time, on r²SCAN's bands with spin–orbit coupling", "program": "The DFT code and BoltzTraP2 26.3.1", "known_error": "In our only tests with gaps over 1 eV in r²SCAN, on three oxides and TiCoSb, whose gaps reach 2.2 eV, it fell short of all 14 measured coefficients, typically by a third."}, "notes": ["BoltzTraP2 interpolated the bands from 336 k-points that symmetry leaves distinct, and misses further points near the edges by about 1 meV.", "Each mass is that of one parabolic band with as many electrons and the same conductivity or Seebeck coefficient.", "While one sign of carrier conducts, the coefficient depends on how the relaxation time changes with energy, and not on its length. The second set of values has scattering in proportion to the density of states, which in doped crystals missed measurements by more, nearly always falling short, and sometimes had the wrong sign.", "Doping only moves the Fermi level in the static crystal's bands, which is crude at 10²¹ per cm³. Phonon drag and polarons are left out, and whether the crystal can be so doped or so heated isn't calculated.", "The remaining notes are on the crystal's structure and ground state.", "The gap in r²SCAN is typically 20 to 30% too narrow, by our tests."], "caution": "Some of these results are doubtful; see the notes after them.", "values": {"net_doping_per_cm3": [1e+18, 1e+19, 1e+20, 1e+21], "seebeck_coefficient_microvolt_per_K": {"300 K": [-484, -296, -160, -57], "600 K": [-642, -445, -261, -108], "900 K": [-714, -516, -323, -151]}, "seebeck_coefficient_with_scattering_by_density_of_states_microvolt_per_K": {"300 K": [-380, -189, -36, -43], "600 K": [-515, -318, -141, -60], "900 K": [-599, -401, -214, -81]}, "seebeck_coefficient_by_axis_microvolt_per_K": {"best conducting": {"300 K": [-500, -311, -173, -53], "600 K": [-648, -451, -264, -97], "900 K": [-706, -508, -313, -131]}, "second": {"300 K": [-484, -294, -154, -62], "600 K": [-643, -446, -263, -121], "900 K": [-726, -528, -336, -171]}, "third": {"300 K": [-408, -213, -47, -118], "600 K": [-564, -369, -204, -200], "900 K": [-725, -529, -351, -238]}}, "conductivity_over_relaxation_time_1e18_per_ohm_m_s": {"300 K": [0.037, 0.36, 2.8, 18], "600 K": [0.024, 0.24, 2.2, 18], "900 K": [0.02, 0.2, 1.9, 17]}, "conductivity_over_relaxation_time_by_axis_1e18_per_ohm_m_s": {"best conducting": {"300 K": [0.06, 0.59, 5.1, 36], "600 K": [0.044, 0.44, 4.2, 33], "900 K": [0.036, 0.36, 3.5, 30]}, "second": {"300 K": [0.038, 0.37, 2.9, 18], "600 K": [0.025, 0.25, 2.3, 18], "900 K": [0.021, 0.21, 2.0, 19]}, "third": {"300 K": [0.012, 0.11, 0.46, 0.99], "600 K": [0.0038, 0.036, 0.27, 1.7], "900 K": [0.0026, 0.026, 0.24, 2.3]}}, "fermi_level_above_the_conduction_band_bottom_eV": {"300 K": [-0.07, -0.01, 0.07, 0.2], "600 K": [-0.23, -0.12, 0.01, 0.19], "900 K": [-0.43, -0.25, -0.06, 0.16]}, "conductivity_mass_in_electron_masses": {"300 K": [0.77, 0.79, 1.0, 1.5], "600 K": [1.2, 1.2, 1.3, 1.6], "900 K": [1.4, 1.4, 1.4, 1.7]}, "seebeck_mass_in_electron_masses": {"300 K": [0.93, 0.98, 1.4, 1.9], "600 K": [1.6, 1.6, 1.7, 2.0], "900 K": [1.8, 1.8, 1.9, 2.0]}, "highest_power_factor_over_relaxation_time_1e10_W_per_m_K2_s": {"300 K": 9.2, "600 K": 22, "900 K": 38}, "doping_at_that_power_factor_per_cm3": {"300 K": 3e+20, "600 K": 5e+20, "900 K": 1e+21}, "seebeck_coefficient_at_that_power_factor_microvolt_per_K": {"300 K": -112, "600 K": -146, "900 K": -151}, "gap_of_these_bands_eV": 4.04}, "structure": {"cell": {"a": 6.844, "b": 10.61, "c": 5.061, "beta": 131.5}, "sites": [["Zr", "4e", 0, 0.1366, 0.25], ["Sn", "4e", 0, 0.5978, 0.25], ["O", "8f", 0.1783, 0.2851, 0.6601], ["O", "8f", 0.2432, 0.031, 0.7441]], "relaxed_in": "r²SCAN", "starting_structure": "a calculated one from the Alexandria database"}, "ground_state": {"method": "r²SCAN", "program": "dft", "energy_above_hull_meV_per_atom": 67, "magnetic_order": "none"}, "notes_on_the_results": {"notes": ["The bands have a gap of 4.04 eV, against a gap of 4.04 eV without spin–orbit coupling.", "Within 0.3 eV of their bottom, the conduction bands have minima at Γ (one valley) and at Γ (one valley, 0.28 eV higher).", "The values without an axis are for grains of all orientations side by side. In so low a symmetry the axes are the conductivity's principal ones, which are found anew at each doping and temperature. It can conduct under 5% as well along the third as it does at best, so the coefficient there is of little use.", "The highest power factor is sought among the dopings of 10¹⁷ to 10²¹ per cm³ that give the coefficient the carriers' own sign, and leave the Fermi level within 0.5 eV of the gap. At 900 K it is still rising at one of those limits.", "The remaining notes are on the crystal's structure and ground state.", "Another structure of this formula, one from Alexandria in space group Cmmm, lies 26 meV per atom below the crystal."]}, "run_times": {"this_property": ["r²SCAN+SOC single point with band energies, 3 runs (12 atoms, 75 k-points): from 11 s (bands at 26 k-points) to 38 s (bands at 250 k-points) on 16 vCPUs (Intel Xeon), summing to 69 s.", "BoltzTraP2, band interpolation and Boltzmann transport (12 atoms, 13 bands, 336 irreducible k-points): 10 s on 4 vCPUs (AMD EPYC).", "BoltzTraP2, band interpolation and search for valleys (12 atoms, 13 bands, 336 irreducible k-points): 5 s on 4 vCPUs (AMD EPYC).", "Together these used 19 vCPU-minutes."]}}